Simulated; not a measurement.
{"formula": "Sr2PdCu4Si3", "space_group": "P-4m2", "property": "electric field gradients and quadrupole couplings", "method": {"name": "r²SCAN", "program": "our DFT code", "known_error": "In our tests on 74 crystals, 83 quadrupole couplings of various elements lay typically 10% from the measured ones, and within 25% four times in five, though small ones can be far off."}, "notes": ["The gradients are for atoms at rest. Vzz is the tensor's principal value of largest size. A coupling is the size of eQVzz/h, for the isotope's tabulated quadrupole moment Q (Stone, IAEA, INDC(NDS)-0833, 2021). A site's number counts its element's sites in the structure's order.", "The gradient at Pd is what is left of large parts that cancel. In our repeats of gradients over 0.3 × 10²¹ V/m² that passed our other checks, our DFT code's and VASP's sizes differed by over a quarter at 3 of 36 sites of Pd and 12 of 55 of Pt."], "caution": "Some of these results are doubtful; see the notes after them.", "values": {"sites": {"Sr": {"Vzz_1e21_V_per_m2": -1.04, "asymmetry": 0.65, "isotope": "87Sr", "quadrupole_coupling_size_MHz": 7.7, "highest_NQR_line_MHz": 1.24}, "Pd": {"Vzz_1e21_V_per_m2": 5.87, "asymmetry": 0.0, "isotope": "105Pd", "quadrupole_coupling_size_MHz": 93.7, "highest_NQR_line_MHz": 28.1}, "Cu1": {"Vzz_1e21_V_per_m2": 0.25, "asymmetry": 0.0, "Vzz_axis": "along c", "isotope": "63Cu", "quadrupole_coupling_size_MHz": 1.34, "highest_NQR_line_MHz": 0.67}, "Cu2": {"Vzz_1e21_V_per_m2": 0.51, "asymmetry": 0.0, "Vzz_axis": "along c", "isotope": "63Cu", "quadrupole_coupling_size_MHz": 2.72, "highest_NQR_line_MHz": 1.36}, "Cu3": {"Vzz_1e21_V_per_m2": -1.62, "asymmetry": 0.04, "Vzz_axis": "along c (towards a neighbouring Si)", "isotope": "63Cu", "quadrupole_coupling_size_MHz": 8.63, "highest_NQR_line_MHz": 4.31}, "Si1": {"Vzz_1e21_V_per_m2": -2.15, "asymmetry": 0.0}, "Si2": {"Vzz_1e21_V_per_m2": 0.59, "asymmetry": 0.29}}}, "structure": {"cell": {"a": 4.167, "c": 10.082}, "sites": [["Sr", "2g", 0, 0.5, 0.2509], ["Pd", "1a", 0, 0, 0], ["Cu", "1c", 0.5, 0.5, 0.5], ["Cu", "1d", 0, 0, 0.5], ["Cu", "2g", 0, 0.5, 0.8619], ["Si", "1b", 0.5, 0.5, 0], ["Si", "2g", 0, 0.5, 0.6213]], "relaxed_in": "r²SCAN", "starting_structure": "a calculated one from the Alexandria database"}, "ground_state": {"method": "r²SCAN", "program": "our DFT code", "energy_above_hull_meV_per_atom": 114, "magnetic_order": "none"}, "notes_on_the_results": {"notes": ["At Cu1, a coarser mesh of k-points changes the gradient by 12%.", "At Cu3, a coarser mesh of k-points changes the gradient by 7%.", "By Löwdin's projections, Cu1's d orbitals hold 9.67 electrons, and dxy + dx²−y² − (dxz + dyz)/2 − dz² is −0.01, with z along the axis of Vzz; Cu2's d orbitals hold 9.67 electrons, and dxy + dx²−y² − (dxz + dyz)/2 − dz² is 0.00, with z along the axis of Vzz; Cu3's d orbitals hold 9.71 electrons, and dxy + dx²−y² − (dxz + dyz)/2 − dz² is +0.02, with z along the axis of Vzz. These counts move charge from anions to cations, so they compare only between sites with like neighbours, and to about 0.03 electron. A positive imbalance makes Vzz more positive, but uneven p orbitals, which aren't counted, often outweigh it.", "At Sr, Pd, Si1 and Si2, a coarser mesh of k-points may change the gradient by up to a quarter, or by 0.04 × 10²¹ V/m² where it is small."]}, "run_times": {"this_property": ["Our DFT code, r²SCAN single point with electric field gradients (10 atoms, 2,250 k-points): 18 s on 16 vCPUs (AMD EPYC).", "Our DFT code, r²SCAN single point with electric field gradients (10 atoms, 1,024 k-points): 1.8 min on 4 vCPUs (Intel Xeon).", "Our DFT code, r²SCAN single point (10 atoms, 486 k-points): 91 s on 4 vCPUs (Intel Xeon).", "Together these used 18 vCPU-minutes."]}}